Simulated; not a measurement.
{"material": "amorphous B₆₁Si₂₈Zr₁₁ oxide", "nominal_atomic_percent": {"B": 22.63, "O": 62.89, "Si": 10.39, "Zr": 4.08}, "how_its_cells_were_made": "The learned potential PET-MAD-S 1.6 cooled 6 melts of about 98 atoms (starting temperature 3700 to 4400 K) at 100 to 120 K/ps, with its pressure corrected to DFT's, to 45% of their starting temperature, and then to 300 K in a few ps. VASP, in r²SCAN+rVV10 without spin, then relaxed each glass's atoms and volume at 0 K. Springs kept the hot anions from pairing. So fast a quench leaves more disorder than a real glass has, and the composition may really crystallise or unmix.", "cell": "Number 5 of 6. One cell's values scatter about the glass's.", "atoms_in_the_cell": {"B": 22, "O": 61, "Si": 10, "Zr": 4}, "structure": {"method": "A learned potential's quench, last relaxed in r²SCAN+rVV10 by our DFT code.", "cubic_cell_side_angstrom": 10.85, "positions_angstrom": {"B": [[6.26, 2.58, 10.47], [4.07, 9.15, 9.79], [6.47, 0.65, 2.13], [1.2, 2.36, 6.37], [6.01, 8.37, 2.77], [3.36, 6.1, 6.59], [9.43, 4.84, 8.87], [1.29, 7.53, 7.29], [3.71, 7.07, 0.24], [2.35, 2.59, 0.49], [0.11, 5.25, 10.68], [4.72, 8.11, 7.23], [7.08, 6.73, 1.23], [8.19, 8.99, 6.18], [0.43, 7.97, 2.83], [10.41, 10.12, 3.2], [2.54, 9.62, 8.02], [5.37, 7.04, 9.34], [1.52, 0.76, 9.97], [0.1, 0.61, 7.82], [9.63, 7.14, 6.66], [8.12, 9.4, 3.76]], "O": [[0.07, 4.97, 1.16], [5.47, 2.67, 4.63], [1.09, 0.35, 8.76], [4.79, 1.03, 6.93], [4.83, 6.54, 10.49], [2.9, 3.83, 0.5], [3.01, 6.39, 1.15], [2.07, 4.69, 2.86], [5.78, 1.38, 9.96], [6.36, 7.15, 2.32], [6.07, 3.66, 7.31], [4.2, 10.58, 4.67], [3.24, 8.3, 10.67], [3.33, 10.06, 9.05], [7.18, 1.35, 3.06], [6.57, 6.88, 8.86], [0.17, 8.99, 3.71], [9.06, 10.23, 3.25], [9.73, 0.09, 8.14], [0.76, 6.35, 10.19], [7.67, 1.66, 7.83], [4.52, 7.97, 8.65], [8.58, 8.03, 7.11], [10.84, 7.7, 6.96], [5.2, 9.28, 6.77], [7.09, 3.95, 3.05], [7.78, 10.21, 6.58], [4.69, 8.71, 2.83], [3.65, 4.83, 6.43], [5.12, 0.43, 2.27], [2.02, 2.02, 10.13], [7.07, 3.37, 9.73], [10.29, 4.36, 9.82], [8.79, 4.01, 7.92], [0.44, 6.69, 3.27], [1.75, 8.48, 8.26], [4.33, 7.09, 6.46], [7.02, 5.4, 0.93], [2.74, 10.02, 6.75], [0.35, 1.25, 6.68], [9.2, 6.17, 8.84], [7.07, 0.17, 0.96], [7.46, 10.22, 9.24], [9.38, 6.03, 5.98], [8.16, 2.83, 5.11], [0.58, 8.29, 1.52], [7.8, 7.58, 0.46], [2.5, 2.25, 6.15], [2.1, 1.91, 1.66], [4.7, 4.72, 2.26], [10.38, 4.31, 3.66], [2.72, 10.31, 2.49], [0.23, 0.28, 2.58], [10.03, 8.77, 9.82], [5.23, 9.6, 10.43], [5.92, 2.95, 0.87], [2.05, 6.54, 6.83], [0.47, 3.52, 6.28], [8.31, 8.65, 4.89], [1.4, 10.72, 0.19], [6.92, 9.32, 3.14]], "Si": [[7.34, 3.21, 8.13], [4.2, 10.25, 3.1], [1.62, 0.37, 1.78], [6.34, 10.77, 10.38], [6.97, 2.65, 4.03], [0.51, 5.16, 2.72], [4.25, 10.55, 6.28], [8.15, 0.17, 7.94], [6.18, 4.29, 1.77], [3.2, 4.87, 1.73]], "Zr": [[8.33, 7.82, 9.42], [0.91, 8.3, 10.46], [4.45, 2.95, 6.28], [9.66, 4.12, 5.48]]}}, "density": {"method": "The volume that VASP's r²SCAN+rVV10 gave after the learned potential's quench.", "known_error": "It was 4% from the measured density (root mean square) in 45 oxide glasses and dense films.", "g_per_cm3": 2.42}, "thermal_conductivity": {"method": "Calculated by the harmonic theory of Allen and Feldman, in r²SCAN+rVV10 without spin, by our plane-wave PAW DFT code. That relaxed the cell's atoms again at its volume, to 0.003 eV/Å, and found its force constants by perturbation theory, at 500 eV and Γ. They were interpolated to 4×4×4 wavevectors, with the long-ranged forces of the Born charges. A mode's diffusivity sums its couplings to the others by the heat flux, and we gave that sum's delta function a Gaussian's standard deviation of 1.8 meV, which is four spacings of the lower half of the modes. The modes have Bose–Einstein statistics, and the structure is frozen at every temperature. Anharmonicity, the long free paths of sound waves, any electrons' heat and a film's interfaces are left out.", "known_error": "It usually reads low, and it failed its check on films. For about 55 bulk oxide glasses at room temperature, it gave a median 0.8 of the measured value, and 0.65 to 1.1 for eight in ten. About a quarter of those were measured as diffusivities, which we multiplied by our own heat capacities. For 19 oxide and nitride films the median was 0.8 too, but that range was 0.5 to 1.6, and it predicted the changes between one laboratory's films no better than assuming none. In–Zn and In–Ga–Zn oxides read 0.45 to 0.75, and no oxide of Hf or Zr could be checked. Other temperatures are nearly unchecked, and the cold values can be much lower still, as Si₃N₄'s was at 100 K.", "at_300_k_w_per_m_k": 0.628, "along_x_y_and_z_at_300_k_w_per_m_k": [0.67, 0.669, 0.546], "by_temperature_w_per_m_k": {"100 K": 0.34, "150 K": 0.447, "200 K": 0.524, "250 K": 0.582, "300 K": 0.628, "400 K": 0.699, "500 K": 0.749, "600 K": 0.785}}, "dielectric_response": {"method": "Perturbation theory in r²SCAN+rVV10 by our DFT code, on a shifted 2×2×2 mesh, with the ions' part from the harmonic modes at Γ. One soft mode can dominate that part in a cell.", "known_error": "These weren't themselves checked against measurements. In 356 oxide cells both constants were a median 2% above those of a method in VASP, whose static constant erred by about 25% against measured oxides. That one was 1.6 to 1.8 times too high for five of nine films with much La or Zr, and only 0.4 to 0.6 of the four highest measured constants, those of Nb₂O₅, SrTa₂O₆, LaLuO₃ and a bismuth borate.", "electronic_dielectric_constant": 2.43, "static_dielectric_constant": 4.93, "mean_born_charges_e": {"B": 2.34, "O": -1.7, "Si": 3.4, "Zr": 4.55}}, "run_times": ["r²SCAN+rVV10 relaxation, perturbation theory with a field and Allen–Feldman sums in our DFT code (97 atoms): 417 s on 16 vCPUs (AMD EPYC)."]}